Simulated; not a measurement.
{"formula": "Na3Li(SO4)2·6H2O", "space_group": "R3c", "property": "the elastic constants, and the bulk, shear and Young's moduli", "method": {"name": "small strains, starting from the crystal as relaxed in PBE+D3", "program": "our DFT code", "run_in": "PBE+D3", "as_run": ["Our DFT code strained the relaxed crystal, in PBE+D3."], "in_general": "The cell is strained slightly along each independent direction, its atoms are relaxed, and the elastic constants are read from the stresses, in the ground state's own method and magnetic order. The moduli are Hill's means for a dense polycrystal at 0 K. They say how a perfect crystal gives at first, and nothing of when it yields or breaks. Our DFT code, VASP or ABINIT gives the forces and stresses, and our own scripts fit the constants to them. Outside our DFT code they also relax the atoms, and they correct VASP's stress for its cutoff."}, "notes": ["Our DFT code strained the relaxed crystal, in PBE+D3."], "values": {"bulk_modulus_in_GPa": 33, "shear_modulus_in_GPa": 16, "Young's_modulus_in_GPa": 42}, "structure": {"cell": {"a": 8.409, "c": 30.143}, "sites": [["Na", "18b", 0.0275, 0.2627, 0], ["Li", "6a", 0, 0, 0.2604], ["H", "18b", 0, 0.3223, 0.8748], ["H", "18b", 0.0365, 0.4361, 0.4583], ["H", "18b", 0.1027, 0.339, 0.4244], ["H", "18b", 0.1493, 0.4572, 0.2397], ["S", "6a", 0, 0, 0.1483], ["S", "6a", 0, 0, 0.3989], ["O", "6a", 0, 0, 0.1969], ["O", "6a", 0, 0, 0.4484], ["O", "18b", 0.066, 0.1911, 0.3819], ["O", "18b", 0.1198, 0.4281, 0.208], ["O", "18b", 0.1454, 0.4283, 0.4494], ["O", "18b", 0.1869, 0.4839, 0.2973]], "relaxed_in": "PBE+D3", "starting_structure": "a calculated one from the Open Quantum Materials Database"}, "notes_on_the_results": {"notes": ["Elastic constants in GPa (atoms relaxed under strains of about 1%, x along a and y in the plane of a and b): C₁₁ = 57.0, C₁₂ = 23.1, C₁₃ = 20.9, C₃₃ = 57.9, C₄₄ = 14.8, C₁₄ = −2.2.", "A polycrystal, by Hill's mean: bulk modulus 33.5 GPa, shear modulus 16.2 GPa, Young's modulus 41.9 GPa, Poisson's ratio 0.29."]}, "run_times": {"this_calculation": ["Our DFT code, PBE+D3 relaxation in a fixed cell for the elastic constants, 5 runs (64 atoms, 36 k-points): from 26 s (5 steps) to 92 s (6 steps) on 16 vCPUs, summing to 3.6 min."]}}